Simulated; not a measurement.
{"formula": "Mg8Pd", "space_group": "I4/mmm", "property": "electric field gradients and quadrupole couplings", "method": {"name": "r²SCAN", "program": "dft", "known_error": "In our tests on 74 crystals, 83 quadrupole couplings of various elements lay typically 10% from the measured ones, and within 25% four times in five, though small ones can be far off."}, "notes": ["The gradients are for atoms at rest. Vzz is the tensor's principal value of largest size. A coupling is the size of eQVzz/h, for the isotope's tabulated quadrupole moment Q (Stone, IAEA, INDC(NDS)-0833, 2021). A site's number counts its element's sites in the structure's order."], "caution": "Some of these results are doubtful; see the notes after them.", "values": {"sites": {"Mg1": {"Vzz_1e21_V_per_m2": 0.39, "asymmetry": 0.65, "Vzz_axis": "at right angles to c", "isotope": "25Mg", "quadrupole_coupling_size_MHz": 1.87, "highest_NQR_line_MHz": 0.523}, "Mg2": {"Vzz_1e21_V_per_m2": 0.2, "asymmetry": 0.54, "Vzz_axis": "at right angles to c", "isotope": "25Mg", "quadrupole_coupling_size_MHz": 0.964, "highest_NQR_line_MHz": 0.275}, "Pd": {"Vzz_1e21_V_per_m2": null}}}, "structure": {"cell": {"a": 10.309, "c": 3.485}, "sites": [["Mg", "8h", 0.3483, 0.3483, 0], ["Mg", "8i", 0.3328, 0, 0], ["Pd", "2a", 0, 0, 0]], "relaxed_in": "r²SCAN", "starting_structure": "a calculated one from the Alexandria database"}, "ground_state": {"method": "r²SCAN", "program": "dft", "energy_above_hull_meV_per_atom": 47, "magnetic_order": "none"}, "notes_on_the_results": {"notes": ["In 10²¹ V/m², Vzz comes out as −0.22 (asymmetry 0.00) at Pd. That isn't given as a value, since it changes much with the k-points.", "At Mg1, a coarser mesh of k-points changes the gradient by 6%.", "At Mg2, a coarser mesh of k-points changes the gradient by 18%.", "The remaining notes are on the crystal's structure and ground state.", "The crystal's relaxation moved far from the starting structure."]}, "run_times": {"this_property": ["r²SCAN single point with electric field gradients (9 atoms, 2,187 k-points): 9 s on 16 vCPUs (AMD EPYC).", "r²SCAN single point with electric field gradients (9 atoms, 1,029 k-points): 17 s on 4 vCPUs (AMD EPYC).", "Together these used 3.5 vCPU-minutes."]}}